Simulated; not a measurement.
{"formula": "Cr2GaC", "space_group": "P6_3/mmc", "property": "the elastic constants, and the bulk, shear and Young's moduli", "method": {"name": "small strains, starting from the crystal as relaxed in r²SCAN+D4", "program": "our DFT code", "run_in": "r²SCAN+D4", "as_run": ["Our DFT code strained the relaxed crystal, in r²SCAN+D4."], "in_general": "The cell is strained slightly along each independent direction, its atoms are relaxed, and the elastic constants are read from the stresses, in the ground state's own method and magnetic order. The moduli are Hill's means for a dense polycrystal at 0 K. They say how a perfect crystal gives at first, and nothing of when it yields or breaks. Our DFT code, VASP or ABINIT gives the forces and stresses, and our own scripts fit the constants to them. Outside our DFT code they also relax the atoms, and they correct VASP's stress for its cutoff."}, "notes": ["Our DFT code strained the relaxed crystal, in r²SCAN+D4."], "structure": {"cell": {"a": 2.953, "c": 12.424}, "sites": [["Cr", "4f", "1/3", "2/3", 0.5836], ["Ga", "2c", "1/3", "2/3", 0.25], ["C", "2a", 0, 0, 0]], "relaxed_in": "r²SCAN+D4", "starting_structure": "a calculated one from the Materials Project"}, "values": {"bulk_modulus_in_GPa": 147, "shear_modulus_in_GPa": 97, "Young's_modulus_in_GPa": 239}, "notes_on_the_results": {"notes": ["Elastic constants in GPa (atoms relaxed under strains of about 2%, x along a and y in the plane of a and b): C₁₁ = 267, C₁₂ = 95.6, C₁₃ = 77.1, C₃₃ = 291, C₄₄ = 105.", "A polycrystal, by Hill's mean: bulk modulus 147 GPa, shear modulus 97.0 GPa, Young's modulus 239 GPa, Poisson's ratio 0.23.", "A scan of these strained cells with the program dftd4 found no sharp step in D4."]}, "run_times": {"this_calculation": ["Our DFT code, r²SCAN+D4 relaxation in a fixed cell for the elastic constants, 5 runs (8 atoms, 3,174 k-points, spin-polarised): from 82 s (3 steps) to 10 min (4 steps) on 16 vCPUs, summing to 22 min.", "dftd4, D4 dispersion coefficients under strain (8 atoms): 1 s on 4 vCPUs (Intel Xeon).", "Together these used 5.7 vCPU-hours."]}}